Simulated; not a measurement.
{"formula": "Mn2V2O7", "space_group": "C2/m", "property": "a calculation that gave no result", "of": {"calculation": "a search for hops corrected by DFT", "settings": {"ion": "Mn", "by": "interstitial", "directions": 1}}, "method": {"name": "a search for hops corrected by DFT, for the crystal as relaxed in r²SCAN+U (U = 1.7 eV on Mn and 1 eV on V)", "program": "UPET 0.3.1, and the DFT code"}, "notes": ["The remaining notes are on the crystal's structure and ground state.", "In our tests on oxides of divalent Mn or Ni, the gap in r²SCAN with a U was mostly too narrow, by up to 1.8 eV.", "r²SCAN+U can choose the wrong magnetic order, or give one to a crystal that really has none."], "structure": {"cell": {"a": 6.583, "b": 8.743, "c": 4.983, "beta": 102.82}, "sites": [["Mn", "4g", 0, 0.311, 0], ["V", "4i", 0.2394, 0, 0.4013], ["O", "2c", 0, 0, 0.5], ["O", "4i", 0.4134, 0, 0.7189], ["O", "8j", 0.2324, 0.1624, 0.21]], "relaxed_in": "r²SCAN+U (U = 1.7 eV on Mn and 1 eV on V)", "starting_structure": "a measured one from the Crystallography Open Database"}, "ground_state": {"method": "r²SCAN+U", "program": "dft", "energy_above_hull_meV_per_atom": 0, "magnetic_order": "ferromagnetic"}, "notes_on_the_results": {"notes": ["No barrier is given for interstitial Mn, since DFT didn't settle the saddle in 10 steps from the learned potential's structure. The search ran in the learned potential PET-OMat, in a supercell of 55 atoms that repeats every 8.7 Å, with the crystal's lattice held. The interstitial is made by adding Mn²⁺, against a uniform background charge. In PET-OMat the perfect supercell is slightly unstable: relaxed from small random shifts, its atoms end up to 0.36 Å from their sites, and its energy falls by 1.7 meV per atom, or 0.09 eV in all. The hops are those of the distorted supercell, with one of each kind standing for the rest. As the potential relaxes it in this supercell, without DFT, the interstitial can rest in several forms. Form A is at (0.00, 0.22, 0.50), with 5 O at 2.09 to 2.29 Å, 2 more O at 2.50 to 2.85 Å, 4 V at 2.81 to 2.91 Å and 2 Mn at 2.87 to 2.95 Å. Form B, which is 0.41 eV higher, is at (0.42, 0.50, 0.10), with 6 O at 2.14 to 2.36 Å and 3 V at 2.57 to 2.90 Å. Form C, which is 0.56 eV higher, is a pair of Mn atoms 2.77 Å apart that share one Mn site. Form D, which is 0.60 eV higher, is at (0.84, 0.06, 0.15), with 6 O at 2.05 to 2.32 Å, 3 V at 2.73 to 2.84 Å and 3 Mn at 2.76 to 3.18 Å. In r²SCAN+U, form A is the lowest, and form B is 0.33 eV higher and form D is 0.42 eV higher. Energies are counted from the interstitial's lowest form, and the potential's values, in the same supercell, are in brackets. Those values, all of the potential's other figures below and the lengths of the hops come from structures that the potential relaxed and DFT didn't. The interstitial's hops calculated in r²SCAN+U are one from form A to form D, of 2.20 Å along ⟨112⟩, with its saddle at 0.43 eV (0.67); one from form B to form B, of 1.66 Å in the ac plane, at 1.01 eV (0.59); one from form B to form D, of 0.81 Å, at 1.33 eV (0.70). DFT's steps broke off before they had settled the saddle at 1.33 eV, so that energy is only the last step's, and is no result. The potential's own energies, on structures that it relaxed and DFT didn't, give 0.70 eV in this supercell. DFT has no energy for the saddle that limits the path, so none of its figures counts as a value. The potential's own figures are also in doubt, since the interstitial's forms shift against each other by 0.29 eV between supercells of 55 and 275 atoms. Within one search, any second potential only recalculates the energies, with no atom moved, and its figures aren't given here.", "The remaining notes are on the crystal's structure and ground state.", "The gap depends on the magnetic order: on the k-points of the final runs in r²SCAN+U, an order with opposed spins at +0.5 meV per Mn has a gap about 0.3 eV wider than the given order's."]}, "run_times": {"this_calculation": ["The learned potential PET-OMat, relaxations and nudged elastic bands for an interstitial's hops, then single points of the smaller cell in MACE-MPA-0 (56 atoms, at least 16 paths, minima and saddles relaxed again with 276 atoms): 55 min on 16 vCPUs (Intel Xeon).", "The learned potential PET-OMat, finite-difference Hessian to precondition DFT's steps, 6 runs (56 atoms): 38 to 41 s each on 4 vCPUs (AMD EPYC), summing to 4.0 min.", "r²SCAN+U single point, 40 runs (56 atoms, 1 k-point, spin-polarised, charged cell): 19 to 69 s each on 4 vCPUs, summing to 30 min.", "Together these used 17 vCPU-hours."]}}